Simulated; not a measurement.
{"formula": "K3PdRh3O8", "space_group": "R-3m", "property": "effective masses", "method": {"name": "r²SCAN without spin–orbit coupling or phonons, as the bare bands' conductivity masses, averaged over each edge's carriers at 300 K", "program": "The DFT code and BoltzTraP2 26.3.1"}, "notes": ["A carrier's mass is the harmonic mean over directions.", "The distance to the next band is the least at one k-point, among the states within 0.1 eV of the edge.", "Coordinates of k are in the reciprocal axes of the conventional cell."], "caution": "Some of these results are doubtful; see the notes after them.", "values": {"electron_mass_mₑ": 2.0, "electron_masses_by_direction_mₑ": {"in the ab plane": 1.7, "along c": 3.2}, "electron_density_of_states_mass_mₑ": 4.7, "effective_density_of_conduction_states_at_300_K_per_cm3": 2.6e+20, "conduction_bottom_at": "zone-boundary point k = (0, 0.5, 1)", "distance_to_the_next_conduction_band_eV": 0.1, "hole_mass_mₑ": 11, "hole_masses_by_direction_mₑ": {"in the ab plane": 8.0, "along c": 37}, "hole_density_of_states_mass_mₑ": 19, "effective_density_of_valence_states_at_300_K_per_cm3": 2.1e+21, "valence_top_at": "near k = (0, 0.22, 1.44)", "distance_to_the_next_valence_band_eV": 0.13}, "structure": {"cell": {"a": 6.255, "c": 17.679}, "sites": [["K", "9d", 0.5, 0, 0.5], ["Pd", "3a", 0, 0, 0], ["Rh", "9e", 0.5, 0, 0], ["O", "6c", 0, 0, 0.2765], ["O", "18h", 0.1674, 0.8326, 0.6109]], "relaxed_in": "r²SCAN", "starting_structure": "a calculated one from the Alexandria database"}, "ground_state": {"method": "r²SCAN", "program": "dft", "energy_above_hull_meV_per_atom": 10, "magnetic_order": "none"}, "notes_on_the_results": {"notes": ["The gap of these bands, 0.80 eV, is well under HSE06's with spin–orbit coupling, 1.96, but HSE06 can overstate the gaps of such compounds, so either may be the nearer.", "The remaining notes are on the crystal's structure and ground state.", "In our tests on compounds of Rh, Ir, Pd, Pt or Au with oxygen or a halogen, so narrow a gap in r²SCAN was typically 45 to 65% narrower than HSE06's, which may itself be too wide."], "on_the_method": {"known_error": "We have no test on bands as narrow as its holes', whose masses depend strongly on the functional, and whose real carriers often hop as small polarons."}}, "run_times": {"this_property": ["r²SCAN single point with band energies, 2 runs (15 atoms, 5×5×5 k-mesh): 15 s (bands at 1 k-point) and 18 s (bands at 40 k-points) on 4 vCPUs (Intel Xeon).", "r²SCAN single point with band energies, 4 runs (15 atoms, 5×5×5 k-mesh): from 14 s to 21 s (both of those: bands at 320 k-points) on 16 vCPUs (Intel Xeon), summing to 70 s.", "BoltzTraP2, band interpolation and Boltzmann transport (15 atoms, 7 bands, 319 irreducible k-points): 5 s on 4 vCPUs (Intel Xeon).", "Together these used 21 vCPU-minutes."]}}